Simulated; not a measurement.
{"formula": "Cd2SeS", "space_group": "P-4m2", "property": "band gap", "method": {"name": "HSE06, without phonons or spin–orbit coupling, but for the values that name the coupling", "program": "dft", "known_error": "In our tests on 150 semiconductors to which it gave 1 to 4 eV, HSE06 missed the measured gap by 0.3 eV on average, and was up to about 1 eV too narrow in ionic ones."}, "notes": ["In our tests on 16 gaps under 4 eV, HSE06 with the coupling was 0.2 eV narrower than measured on average, and it can be 1 eV narrower in an ionic crystal."], "structure": {"cell": {"a": 4.226, "c": 5.973}, "sites": [["Cd", "2g", 0, 0.5, 0.2621], ["Se", "1a", 0, 0, 0], ["S", "1c", 0.5, 0.5, 0.5]], "relaxed_in": "r²SCAN+rVV10", "starting_structure": "a calculated one from the Open Quantum Materials Database"}, "values": {"band_gap_eV": 1.76, "gap_type": "direct", "valence_top_at": "Γ", "conduction_bottom_at": "Γ", "least_direct_gap_eV": 1.76, "band_gap_with_spin_orbit_eV": 1.69}, "ground_state": {"method": "r²SCAN+rVV10", "program": "dft", "energy_above_hull_meV_per_atom": 7, "band_gap_eV": 1.21, "magnetic_order": "none"}, "notes_on_the_results": {"notes": ["The gap with spin–orbit coupling is HSE06's, less the 0.07 eV that the coupling takes from the gap in r²SCAN on this structure."]}, "run_times": {"this_property": ["HSE06 single point with band energies (4 atoms, 245 k-points, bands at 1 k-point): 26 s on 16 vCPUs (AMD EPYC).", "r²SCAN single point, 2 runs (4 atoms): 4 s (96 k-points) and 8 s (392 k-points) on 4 vCPUs (AMD EPYC).", "r²SCAN single point with band energies, 2 runs (4 atoms, 96 k-points): 6 s (bands at 3 k-points) and 7 s (bands at 78 k-points) on 4 vCPUs (AMD EPYC).", "r²SCAN+SOC single point with band energies (4 atoms, 96 k-points, with a search for the band edges over many further k-points): 8 s on 16 vCPUs (AMD EPYC).", "Together these used 11 vCPU-minutes.", "Of these, the runs added for a study of the band edges with spin–orbit coupling (methods run: r²SCAN, r²SCAN+SOC) used 3.8 vCPU-minutes.", "A calculation may also rest on runs that weren't added for it."]}}